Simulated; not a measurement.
{"formula": "NpO2(SO4)", "space_group": "P2_1/c", "property": "Bader charges", "method": {"name": "r²SCAN+U (U = 1 eV on Np), with Bader's analysis of the density", "program": "our DFT code", "known_error": "In our tests on over 100 crystals, our DFT code's and VASP's mean charges of an element differed by 0.01 e in the median, and by about 0.3 e at most, in perchlorates, where our DFT code's match a calculation with all the electrons."}, "notes": ["Sites are numbered by element in the order of the structure's list, and are given only where an element's atoms differ by 0.05 e or more.", "A Bader charge is not an oxidation state: in a salt it's usually smaller, and in an alloy it also counts how the atoms share the space.", "Our own script averages the atoms' charges, and gives any maximum of the density on a bond between two like atoms of a non-metal or metalloid to those atoms.", "The values leave out spin–orbit coupling.", "The remaining notes are on the crystal's structure and ground state.", "The ground state's moments on neptunium are the spins alone, without the orbital moments that spin–orbit coupling brings. The real moments on neptunium, and their order, may be quite different, or they may vanish.", "With spin–orbit coupling a gap in r²SCAN+U is usually too narrow, so it needn't be nearer the real one than the gap without.", "r²SCAN+U can choose the wrong magnetic order, or give one to a crystal that really has none."], "caution": "The crystal's structure or ground state is in some doubt; see the notes after the results.", "values": {"mean_charges_e": {"Np": 3.01, "S": 4.14, "O": -1.19}, "charges_of_unlike_sites_e": {"O1": -0.89, "O2": -1.36, "O3": -0.77, "O4": -1.38, "O5": -1.37, "O6": -1.38}, "mean_basin_volumes_Å3": {"Np": 14.5, "S": 3.5, "O": 16.4}}, "structure": {"cell": {"a": 6.756, "b": 5.84, "c": 12.817, "beta": 102.58}, "sites": [["Np", "4e", 0.1859, 0.2326, 0.337], ["S", "4e", 0.2788, 0.5408, 0.1044], ["O", "4e", 0.107, 0.5323, 0.7739], ["O", "4e", 0.1097, 0.7056, 0.0953], ["O", "4e", 0.2575, 0.4932, 0.398], ["O", "4e", 0.2463, 0.1571, 0.6702], ["O", "4e", 0.2885, 0.0405, 0.4969], ["O", "4e", 0.4698, 0.656, 0.1531]], "relaxed_in": "r²SCAN+U (U = 1 eV on Np)", "starting_structure": "a guess, made by putting other elements into another crystal's structure, and relaxing or resizing it with learned potentials"}, "ground_state": {"method": "r²SCAN+U", "program": "our DFT code", "energy_above_hull_meV_per_atom": 0, "magnetic_order": "ferromagnetic", "kind_of_order_is_decided_in_this_method": false}, "notes_on_the_results": {"notes": ["The basins leave out 6% of the cell, where the density is under 0.001 electrons per bohr³.", "The remaining notes are on the crystal's structure and ground state.", "The magnetic order is undecided, since the lowest states are too close to rank with confidence.", "The gap depends on the order: in r²SCAN+U and on the same k-points, another state, with opposed spins and no net moment, has a gap that is 0.07 eV wider."]}, "run_times": {"this_property": ["Our DFT code, r²SCAN+U single point with Bader charges (32 atoms, 105 k-points, spin-polarised): 3.0 min on 16 vCPUs (Intel Xeon)."]}}